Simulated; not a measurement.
{"formula": "Rb2S2", "space_group": "P-62m", "property": "spin–orbit splittings at the band edges", "method": {"name": "r²SCAN with spin–orbit coupling", "program": "dft", "known_error": "In our tests on 11 semiconductors with no atom heavier than tellurium, r²SCAN's split-off energies were typically 5% under the measured ones (in Carrier and Wei, arXiv:cond-mat/0403409), while its gaps are usually too narrow, and its spin splittings have had only one test against measurement (Sakano et al., arXiv:1205.3005)."}, "notes": ["The bands, and so the gap, were made self-consistent with spin–orbit coupling, with no atom moved.", "The remaining notes are on the crystal's structure and ground state.", "The gap in r²SCAN+rVV10 is typically 20 to 30% too narrow, by our tests."], "structure": {"cell": {"a": 8.855, "c": 5.981}, "sites": [["Rb", "3f", 0.3054, 0, 0], ["Rb", "3g", 0.6408, 0, 0.5], ["S", "2e", 0, 0, 0.3228], ["S", "4h", "1/3", "2/3", 0.1786]], "relaxed_in": "r²SCAN+rVV10", "starting_structure": "a calculated one from the Materials Project"}, "values": {"r²SCAN_gap_without_the_coupling_eV": 1.89, "r²SCAN_gap_with_the_coupling_eV": 1.87, "valence_top_at": "Γ", "conduction_bottom_at": "A", "valence_spin_splitting_meV": 0, "valence_spin_splitting_coefficient_α_eV_Å": "under 0.05", "conduction_spin_splitting_meV": 0, "conduction_spin_splitting_coefficient_α_eV_Å": "under 0.05"}, "ground_state": {"method": "r²SCAN+rVV10", "program": "dft", "energy_above_hull_meV_per_atom": 0, "magnetic_order": "none"}, "notes_on_the_results": {"notes": ["Without the coupling, neither edge is a threefold level that lies clear of the other bands, so no split-off energy is given.", "Spins at the valence edge: the band's two branches lie within 1 meV of each other. Near Γ they have no splitting that is linear in k, or one with a coefficient under 0.05 eV Å.", "Spins at the conduction edge: the band's two branches lie within 1 meV of each other. Near A they have no splitting that is linear in k, or one with a coefficient under 0.05 eV Å."]}, "run_times": {"this_property": ["r²SCAN single point, 2 runs (12 atoms): 10 s (36 k-points) and 16 s (175 k-points) on 4 vCPUs (AMD EPYC).", "r²SCAN single point with band energies (12 atoms, 36 k-points, bands at 45 k-points): 9 s on 16 vCPUs (AMD EPYC).", "r²SCAN single point with band energies, 2 runs (12 atoms, 36 k-points): 13 s (bands at 13 k-points) and 15 s (bands at 11 k-points) on 4 vCPUs (AMD EPYC).", "r²SCAN+SOC single point with band energies (12 atoms, 36 k-points, with a search for the band edges over many further k-points): 30 s on 16 vCPUs (AMD EPYC).", "Together these used 14 vCPU-minutes."]}}